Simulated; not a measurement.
{"pair": "B–Br", "atomic_numbers": [5, 35], "series": ["Short-range repulsion between B and another atom", "Short-range repulsion between Br and another atom"], "about": "The energy of two neutral atoms as they're pushed together, over that of the separate atoms in the same method. It sets how an ion scatters and slows in plasma etching, sputtering and implantation. Each value is that of the lowest electronic state found with the nuclei at rest. A real collision can be too fast to stay in that state, and can eject electrons, and in a solid the neighbours change the last few eV.", "method": "All-electron calculations in PySCF, spin-unrestricted, with scalar relativity (spin-free X2C), Gaussian nuclei, density fitting and no spin–orbit coupling. The basis is Dyall's uncontracted all-electron triple-zeta one, to which we added even-tempered diffuse functions, and d and f functions in its gaps. It has no counterpoise correction. Of the functionals, r²SCAN is the main one, and only ωB97M-V has a term for dispersion.", "search": "At each distance r²SCAN searched the spins and the numbers of filled σ, π, δ and φ orbitals, in the like double-zeta basis, with real orbitals and the symmetry C2v. It moved one electron at a time, tried the neighbouring distances' configurations and orbitals, and tried opposite spins on the two atoms. The other methods ranked up to twelve of its configurations within 2 eV of its lowest, in that basis. Its own lowest few and each of theirs were then run in the triple-zeta basis, where each method gives its lowest. They all start from r²SCAN's orbitals, so they can miss a state that it puts higher or lacks, as where Hartree–Fock would part the two spins further, or slide into another of the same symmetry. No solution's stability was tested, so one may be a saddle point, and too high. For each free atom, up to eight within 2 eV were run in every method. A d-block atom was also run from every high-spin filling of its s and d orbitals, and of their hybrids. Under about 100 eV, Hartree–Fock then made a like search of its own for the pair, and gives the lower of its two results. MP2 and CCSD(T) weren't run on that search's states.", "correlated_methods": "CCSD(T) is unrestricted MP2 in the triple-zeta basis, plus the difference between CCSD(T) and MP2 in the double-zeta one, without its highest empty orbitals. For the pair it's the lowest over the configurations that are lowest in r²SCAN, ωB97M-V or MP2. A run with an amplitude over 0.6 has broken down, and isn't counted, for the pair or for an atom. CCSD(T) also needs the same Hartree–Fock determinant in both bases. So under 100 eV it isn't given where a jump in the difference between their MP2 correlation energies suggests otherwise, as at about 0.2% of points. MP2 and CCSD(T) correlate the outer 30 of the 40 electrons, and are given only at distances where a gap still lies between those and the rest. In MP2 tests of four heavy pairs that freeze shallow shells, that raised the repulsion by up to 4% at 20 to 110 eV, and by up to 16% at a few eV.", "formulas": "ZBL, Kr–C and Molière aren't calculations of this pair. They're the general screened Coulomb formulas that simulators of sputtering and implantation use, with the last two on Firsov's screening length, as in SDTrimSP's manual (Mutzke et al., report IPP 2019-02).", "numerical_checks": "A sample of 89 pairs was searched again, about twice as widely. Atoms with open d shells are the hardest to search, and there is one such atom in 39 of those pairs, and two in 14. Of the sample's 1845 distances, the second search was over 0.05 eV lower at 5 (at worst by 0.08 eV, for Mg–La at 2.2 Å, or 4% of its energy of 2.11 eV), and the first at 4 (at worst by 0.12 eV, for Br–Zr at 2 Å, or 7.1% of its energy of -1.67 eV). At 24 test geometries of 12 pairs, a much finer grid, exact integrals on the same density, and dropping fewer nearly dependent functions each moved r²SCAN's repulsion by at most 0.004 eV, and at most 0.7%.", "lab_check": "This sort of pair hasn't been checked against measurements, which we have only for pairs of noble gases. Pairs of noble gases missed our check against 26 curves of 14 pairs, which were fitted to the scattering of fast beams between 1954 and 1974, and mostly come from one review (Leonas, Sov. Phys. Usp. 15, 266 (1973)). At the middles of those curves, from 0.4 to 78 eV, r²SCAN's closest approach is off by a mean 5.4% (the mark was 5%, the signed mean is +3.7% and the worst 13%), CCSD(T)'s by 5.4% and the ZBL formula's by 9.7%. In its changes between pairs, of a mean 0.61 Å, r²SCAN is off by 21% (the mark was a third), with the right sign in 219 of the 222 over 0.1 Å.", "free_atoms_in_r²SCAN": {"B": {"spin": 1, "highest_filled_level_eV": -4.58}, "Br": {"spin": 1, "highest_filled_level_eV": -7.75}}, "energies_eV": [{"distance_Å": 0.125, "r²SCAN": 8360.1, "LDA": 8353.7, "PBE0": 8359.1, "ωB97M-V": 8360.9, "Hartree–Fock": 8363.4, "MP2": 8360.5, "CCSD(T)": 8360.7, "ZBL": 8449.8, "Kr–C": 8500.6, "Molière": 8136.4}, {"distance_Å": 0.15, "r²SCAN": 6031.5, "LDA": 6025.8, "PBE0": 6030.7, "ωB97M-V": 6032.2, "Hartree–Fock": 6034.1, "MP2": 6031.4, "CCSD(T)": 6031.6, "ZBL": 6150.2, "Kr–C": 6190.5, "Molière": 5934.4}, {"distance_Å": 0.2, "r²SCAN": 3448.3, "LDA": 3443.2, "PBE0": 3447.7, "ωB97M-V": 3448.9, "Hartree–Fock": 3450.1, "MP2": 3447.6, "CCSD(T)": 3447.8, "ZBL": 3578.8, "Kr–C": 3626.0, "Molière": 3495.2}, {"distance_Å": 0.25, "r²SCAN": 2184.2, "LDA": 2178.9, "PBE0": 2183.7, "ωB97M-V": 2185.0, "Hartree–Fock": 2186.9, "MP2": 2183.9, "CCSD(T)": 2184.3, "ZBL": 2259.3, "Kr–C": 2314.8, "Molière": 2259.0}, {"distance_Å": 0.3, "r²SCAN": 1494.7, "LDA": 1489.0, "PBE0": 1494.6, "ωB97M-V": 1496.0, "Hartree–Fock": 1499.5, "MP2": 1495.6, "CCSD(T)": 1496.1, "ZBL": 1506.0, "Kr–C": 1562.5, "Molière": 1555.8}, {"distance_Å": 0.35, "r²SCAN": 1060.8, "LDA": 1055.6, "PBE0": 1061.1, "ωB97M-V": 1062.3, "Hartree–Fock": 1067.1, "MP2": 1062.3, "CCSD(T)": 1063.2, "ZBL": 1044.8, "Kr–C": 1096.7, "Molière": 1121.4}, {"distance_Å": 0.4, "r²SCAN": 755.9, "LDA": 751.6, "PBE0": 756.0, "ωB97M-V": 756.9, "Hartree–Fock": 760.2, "MP2": 756.5, "CCSD(T)": 757.3, "ZBL": 747.8, "Kr–C": 792.7, "Molière": 835.9}, {"distance_Å": 0.45, "r²SCAN": 545.6, "LDA": 542.0, "PBE0": 545.7, "ωB97M-V": 546.4, "Hartree–Fock": 548.9, "MP2": 545.7, "CCSD(T)": 546.4, "ZBL": 548.8, "Kr–C": 586.4, "Molière": 638.9}, {"distance_Å": 0.5, "r²SCAN": 401.6, "LDA": 398.5, "PBE0": 401.7, "ωB97M-V": 402.4, "Hartree–Fock": 404.5, "MP2": 401.6, "CCSD(T)": 402.3, "ZBL": 411.3, "Kr–C": 442.0, "Molière": 497.7}, {"distance_Å": 0.6, "r²SCAN": 231.6, "LDA": 229.0, "PBE0": 231.8, "ωB97M-V": 232.3, "Hartree–Fock": 234.4, "MP2": 231.6, "CCSD(T)": 232.3, "ZBL": 242.8, "Kr–C": 262.8, "Molière": 314.6}, {"distance_Å": 0.7, "r²SCAN": 143.3, "LDA": 140.9, "PBE0": 143.5, "ωB97M-V": 143.8, "Hartree–Fock": 146.1, "MP2": 143.1, "CCSD(T)": 143.8, "ZBL": 150.9, "Kr–C": 164.0, "Molière": 206.4}, {"distance_Å": 0.8, "r²SCAN": 91.58, "LDA": 89.13, "PBE0": 91.54, "ωB97M-V": 91.7, "Hartree–Fock": 94.44, "MP2": 91.1, "CCSD(T)": 91.8, "ZBL": 97.39, "Kr–C": 106.2, "Molière": 138.9}, {"distance_Å": 0.9, "r²SCAN": 57.88, "LDA": 55.63, "PBE0": 57.8, "ωB97M-V": 57.88, "Hartree–Fock": 60.59, "MP2": 57.36, "CCSD(T)": 58.07, "ZBL": 64.75, "Kr–C": 70.82, "Molière": 95.07}, {"distance_Å": 1.0, "r²SCAN": 35.24, "LDA": 33.24, "PBE0": 35.15, "ωB97M-V": 35.18, "Hartree–Fock": 37.73, "MP2": 34.72, "CCSD(T)": 35.4, "ZBL": 44.07, "Kr–C": 48.36, "Molière": 65.96}, {"distance_Å": 1.1, "r²SCAN": 20.18, "LDA": 18.46, "PBE0": 20.13, "ωB97M-V": 20.12, "Hartree–Fock": 22.46, "MP2": 19.73, "CCSD(T)": 20.35, "ZBL": 30.58, "Kr–C": 33.64, "Molière": 46.25}, {"distance_Å": 1.2, "r²SCAN": 10.39, "LDA": 8.905, "PBE0": 10.37, "ωB97M-V": 10.35, "Hartree–Fock": 12.47, "MP2": 10.0, "CCSD(T)": 10.56, "ZBL": 21.58, "Kr–C": 23.76, "Molière": 32.7}, {"distance_Å": 1.3, "r²SCAN": 4.164, "LDA": 2.862, "PBE0": 4.153, "ωB97M-V": 4.127, "Hartree–Fock": 6.078, "MP2": 3.825, "CCSD(T)": 4.321, "ZBL": 15.45, "Kr–C": 16.99, "Molière": 23.29}, {"distance_Å": 1.4, "r²SCAN": 0.28, "LDA": -0.878, "PBE0": 0.281, "ωB97M-V": 0.256, "Hartree–Fock": 2.067, "MP2": -0.009, "CCSD(T)": 0.425, "ZBL": 11.21, "Kr–C": 12.27, "Molière": 16.68}, {"distance_Å": 1.5, "r²SCAN": -2.078, "LDA": -3.126, "PBE0": -2.067, "ωB97M-V": -2.086, "Hartree–Fock": -0.382, "MP2": -2.317, "CCSD(T)": -1.941, "ZBL": 8.23, "Kr–C": 8.927, "Molière": 12.01}, {"distance_Å": 1.6, "r²SCAN": -3.451, "LDA": -4.417, "PBE0": -3.431, "ωB97M-V": -3.441, "Hartree–Fock": -1.815, "MP2": -3.637, "CCSD(T)": -3.314, "ZBL": 6.111, "Kr–C": 6.541, "Molière": 8.69}], "closest_approach": {"about": "The turning point of a head-on collision with that energy in the centre-of-mass frame, by interpolating each method's energies.", "values": [{"energy_eV": 1, "distance_Å": {"r²SCAN": 1.377, "LDA": 1.344, "PBE0": 1.377, "ωB97M-V": 1.376, "Hartree–Fock": 1.437, "MP2": 1.368, "CCSD(T)": 1.382, "ZBL": 2.292, "Kr–C": 2.236, "Molière": 2.295}, "formulas'_errors_in_%_of_r²SCAN's_distance": {"ZBL": 66.4, "Kr–C": 62.3, "Molière": 66.6}, "of_the_methods_but_Hartree–Fock": {"spread_in_%_of_r²SCAN's_distance": 2.8, "against_ZBL": "all stop the atoms closer together"}}, {"energy_eV": 3, "distance_Å": {"r²SCAN": 1.325, "LDA": 1.297, "PBE0": 1.325, "ωB97M-V": 1.324, "Hartree–Fock": 1.372, "MP2": 1.318, "CCSD(T)": 1.329, "ZBL": 1.854, "Kr–C": 1.858, "Molière": 1.936}, "formulas'_errors_in_%_of_r²SCAN's_distance": {"ZBL": 39.9, "Kr–C": 40.2, "Molière": 46.1}, "of_the_methods_but_Hartree–Fock": {"spread_in_%_of_r²SCAN's_distance": 2.4, "against_ZBL": "all stop the atoms closer together"}}, {"energy_eV": 10, "distance_Å": {"r²SCAN": 1.205, "LDA": 1.186, "PBE0": 1.205, "ωB97M-V": 1.205, "Hartree–Fock": 1.233, "MP2": 1.2, "CCSD(T)": 1.207, "ZBL": 1.437, "Kr–C": 1.464, "Molière": 1.557}, "formulas'_errors_in_%_of_r²SCAN's_distance": {"ZBL": 19.2, "Kr–C": 21.5, "Molière": 29.2}, "of_the_methods_but_Hartree–Fock": {"spread_in_%_of_r²SCAN's_distance": 1.8, "against_ZBL": "all stop the atoms closer together"}}, {"energy_eV": 30, "distance_Å": {"r²SCAN": 1.03, "LDA": 1.019, "PBE0": 1.03, "ωB97M-V": 1.03, "Hartree–Fock": 1.045, "MP2": 1.027, "CCSD(T)": 1.031, "ZBL": 1.105, "Kr–C": 1.133, "Molière": 1.225}, "formulas'_errors_in_%_of_r²SCAN's_distance": {"ZBL": 7.3, "Kr–C": 9.9, "Molière": 18.9}, "of_the_methods_but_Hartree–Fock": {"spread_in_%_of_r²SCAN's_distance": 1.2, "against_ZBL": "all stop the atoms closer together"}}, {"energy_eV": 100, "distance_Å": {"r²SCAN": 0.78, "LDA": 0.775, "PBE0": 0.78, "ωB97M-V": 0.781, "Hartree–Fock": 0.787, "MP2": 0.779, "CCSD(T)": 0.781, "ZBL": 0.794, "Kr–C": 0.814, "Molière": 0.886}, "formulas'_errors_in_%_of_r²SCAN's_distance": {"ZBL": 1.7, "Kr–C": 4.4, "Molière": 13.6}, "of_the_methods_but_Hartree–Fock": {"spread_in_%_of_r²SCAN's_distance": 0.8, "against_ZBL": "all stop the atoms closer together"}}, {"energy_eV": 300, "distance_Å": {"r²SCAN": 0.551, "LDA": 0.549, "PBE0": 0.551, "ωB97M-V": 0.552, "Hartree–Fock": 0.553, "MP2": 0.551, "CCSD(T)": 0.552, "ZBL": 0.559, "Kr–C": 0.574, "Molière": 0.611}, "formulas'_errors_in_%_of_r²SCAN's_distance": {"ZBL": 1.3, "Kr–C": 4.1, "Molière": 10.8}, "of_the_methods_but_Hartree–Fock": {"spread_in_%_of_r²SCAN's_distance": 0.4, "against_ZBL": "all stop the atoms closer together"}}, {"energy_eV": 1000, "distance_Å": {"r²SCAN": 0.3587, "LDA": 0.3579, "PBE0": 0.3587, "ωB97M-V": 0.3589, "Hartree–Fock": 0.3596, "MP2": 0.3589, "CCSD(T)": 0.359, "ZBL": 0.3563, "Kr–C": 0.3638, "Molière": 0.3689}, "formulas'_errors_in_%_of_r²SCAN's_distance": {"ZBL": -0.7, "Kr–C": 1.4, "Molière": 2.9}, "of_the_methods_but_Hartree–Fock": {"spread_in_%_of_r²SCAN's_distance": 0.3, "against_ZBL": "all stop the atoms farther apart"}}, {"energy_eV": 3000, "distance_Å": {"r²SCAN": 0.2143, "LDA": 0.2141, "PBE0": 0.2143, "ωB97M-V": 0.2143, "Hartree–Fock": 0.2144, "MP2": 0.2143, "CCSD(T)": 0.2143, "ZBL": 0.2183, "Kr–C": 0.2202, "Molière": 0.2165}, "formulas'_errors_in_%_of_r²SCAN's_distance": {"ZBL": 1.9, "Kr–C": 2.8, "Molière": 1.0}, "of_the_methods_but_Hartree–Fock": {"spread_in_%_of_r²SCAN's_distance": 0.1, "against_ZBL": "all stop the atoms closer together"}}]}, "momentum_transfer_cross_section": {"about": "The classical scattering integral of 1 − cos θ over the impact area, at that energy in the centre-of-mass frame, by our own quadrature. A calculated curve counts only where it's positive, so the pair's attraction is left out. The nuclear stopping is the energy that the moving atom loses to one at rest, integrated over the impact area, and so is that area times half its loss in a head-on collision. It's for the elements' mean masses, and leaves out electronic stopping.", "values": [{"energy_eV": 100, "area_Å²": {"r²SCAN": 2.36, "LDA": 2.32, "PBE0": 2.36, "ωB97M-V": 2.36, "Hartree–Fock": 2.41, "MP2": 2.35, "CCSD(T)": 2.37, "ZBL": 2.46, "Kr–C": 2.59, "Molière": 3.07}, "formulas'_errors_in_%_of_r²SCAN's_area": {"ZBL": 3.9, "Kr–C": 9.5, "Molière": 29.9}, "nuclear_stopping": {"B on Br": {"energy_in_the_laboratory_eV": 114, "eV_Å²": {"r²SCAN": 56.3, "ZBL": 58.5}}, "Br on B": {"energy_in_the_laboratory_eV": 839, "eV_Å²": {"r²SCAN": 416.0, "ZBL": 433.0}}}}, {"energy_eV": 300, "area_Å²": {"r²SCAN": 1.25, "LDA": 1.24, "PBE0": 1.25, "ωB97M-V": 1.25, "Hartree–Fock": 1.26, "MP2": 1.25, "CCSD(T)": 1.25, "ZBL": 1.27, "Kr–C": 1.34, "Molière": 1.56}, "formulas'_errors_in_%_of_r²SCAN's_area": {"ZBL": 1.6, "Kr–C": 7.2, "Molière": 25.0}, "nuclear_stopping": {"B on Br": {"energy_in_the_laboratory_eV": 341, "eV_Å²": {"r²SCAN": 89.4, "ZBL": 90.8}}, "Br on B": {"energy_in_the_laboratory_eV": 2518, "eV_Å²": {"r²SCAN": 661.0, "ZBL": 671.0}}}}, {"energy_eV": 1000, "area_Å²": {"r²SCAN": 0.551, "LDA": 0.549, "PBE0": 0.551, "ωB97M-V": 0.552, "Hartree–Fock": 0.553, "MP2": 0.551, "CCSD(T)": 0.552, "ZBL": 0.549, "Kr–C": 0.576, "Molière": 0.623}, "formulas'_errors_in_%_of_r²SCAN's_area": {"ZBL": -0.4, "Kr–C": 4.6, "Molière": 13.0}, "nuclear_stopping": {"B on Br": {"energy_in_the_laboratory_eV": 1135, "eV_Å²": {"r²SCAN": 131.0, "ZBL": 131.0}}, "Br on B": {"energy_in_the_laboratory_eV": 8392, "eV_Å²": {"r²SCAN": 971.0, "ZBL": 967.0}}}}, {"energy_eV": 3000, "area_Å²": {"r²SCAN": 0.221, "LDA": 0.22, "PBE0": 0.221, "ωB97M-V": 0.221, "Hartree–Fock": 0.221, "MP2": 0.221, "CCSD(T)": 0.221, "ZBL": 0.224, "Kr–C": 0.231, "Molière": 0.231}, "formulas'_errors_in_%_of_r²SCAN's_area": {"ZBL": 1.3, "Kr–C": 4.5, "Molière": 4.4}, "nuclear_stopping": {"B on Br": {"energy_in_the_laboratory_eV": 3406, "eV_Å²": {"r²SCAN": 158.0, "ZBL": 160.0}}, "Br on B": {"energy_in_the_laboratory_eV": 25175, "eV_Å²": {"r²SCAN": 1170.0, "ZBL": 1180.0}}}}]}, "electronic_states": {"about": "In r²SCAN. The screening is the energy as a share of the bare nuclei's repulsion. The spin is the excess of electrons with one spin over those with the other, or 2S. Where S² is well over S(S + 1), the determinant mixes several spin states, and its spin needn't be the true ground state's. Other methods' spins are given where their lowest configuration's differs. A dipole is positive if the second atom's end is. The next configuration's energy is over the lowest's, and is given only where one that was run lies within 1 eV. It has to differ in its numbers of σ, π, δ or φ electrons, or of doubly filled orbitals.", "values": [{"distance_Å": 0.125, "screening": 0.415, "electrons": "19 σ, 17 π, 4 δ", "spin": 2, "S²": 2.0, "highest_filled_level_eV": -3.13, "dipole_D": 0.82, "next_configuration_eV": 0.73, "starts_tried": 17}, {"distance_Å": 0.15, "screening": 0.359, "electrons": "19 σ, 17 π, 4 δ", "spin": 2, "S²": 2.01, "highest_filled_level_eV": -3.07, "dipole_D": 0.62, "next_configuration_eV": 0.46, "starts_tried": 18}, {"distance_Å": 0.2, "screening": 0.274, "electrons": "19 σ, 17 π, 4 δ", "spin": 2, "S²": 2.01, "highest_filled_level_eV": -3.04, "dipole_D": 0.3, "next_configuration_eV": 0.03, "starts_tried": 19}, {"distance_Å": 0.25, "screening": 0.217, "electrons": "18 σ, 18 π, 4 δ", "spin": 2, "S²": 2.01, "highest_filled_level_eV": -2.62, "dipole_D": -1.3, "next_configuration_eV": 0.21, "starts_tried": 18}, {"distance_Å": 0.3, "screening": 0.178, "electrons": "18 σ, 18 π, 4 δ", "spin": 2, "S²": 2.01, "highest_filled_level_eV": -2.71, "dipole_D": -0.81, "next_configuration_eV": 0.28, "starts_tried": 18}, {"distance_Å": 0.35, "screening": 0.147, "electrons": "19 σ, 17 π, 4 δ", "spin": 2, "S²": 2.0, "highest_filled_level_eV": -2.75, "dipole_D": -1.37, "next_configuration_eV": 0.09, "starts_tried": 17}, {"distance_Å": 0.4, "screening": 0.12, "electrons": "19 σ, 17 π, 4 δ", "spin": 2, "S²": 2.0, "highest_filled_level_eV": -2.67, "dipole_D": -1.28, "next_configuration_eV": 0.36, "starts_tried": 17}, {"distance_Å": 0.45, "screening": 0.0974, "electrons": "19 σ, 17 π, 4 δ", "spin": 2, "S²": 2.0, "highest_filled_level_eV": -2.69, "dipole_D": -0.98, "next_configuration_eV": 0.34, "starts_tried": 17}, {"distance_Å": 0.5, "screening": 0.0797, "electrons": "19 σ, 17 π, 4 δ", "spin": 2, "S²": 2.0, "highest_filled_level_eV": -2.7, "dipole_D": -0.94, "next_configuration_eV": 0.24, "starts_tried": 16}, {"distance_Å": 0.6, "screening": 0.0551, "electrons": "19 σ, 17 π, 4 δ", "spin": 2, "S²": 2.0, "highest_filled_level_eV": -2.61, "dipole_D": -0.7, "next_configuration_eV": 0.29, "starts_tried": 14}, {"distance_Å": 0.7, "screening": 0.0398, "electrons": "19 σ, 17 π, 4 δ", "spin": 2, "S²": 2.01, "highest_filled_level_eV": -2.37, "dipole_D": -0.25, "spin_in_other_methods": {"LDA": 0, "ωB97M-V": 0, "MP2": 0, "CCSD(T)": 0}, "next_configuration_eV": 0.27, "starts_tried": 13}, {"distance_Å": 0.8, "screening": 0.0291, "electrons": "20 σ, 16 π, 4 δ", "spin": 0, "S²": 0.0, "highest_filled_level_eV": -3.27, "dipole_D": 3.25, "next_configuration_eV": 0.61, "starts_tried": 9}, {"distance_Å": 0.9, "screening": 0.0207, "electrons": "20 σ, 16 π, 4 δ", "spin": 0, "S²": 0.0, "highest_filled_level_eV": -3.72, "dipole_D": 4.39, "starts_tried": 8}, {"distance_Å": 1.0, "screening": 0.014, "electrons": "20 σ, 16 π, 4 δ", "spin": 0, "S²": 0.0, "highest_filled_level_eV": -4.09, "dipole_D": 4.82, "starts_tried": 7}, {"distance_Å": 1.1, "screening": 0.00881, "electrons": "20 σ, 16 π, 4 δ", "spin": 0, "S²": 0.0, "highest_filled_level_eV": -4.33, "dipole_D": 4.92, "starts_tried": 7}, {"distance_Å": 1.2, "screening": 0.00495, "electrons": "20 σ, 16 π, 4 δ", "spin": 0, "S²": 0.0, "highest_filled_level_eV": -4.53, "dipole_D": 4.85, "starts_tried": 7}, {"distance_Å": 1.3, "screening": 0.00215, "electrons": "20 σ, 16 π, 4 δ", "spin": 0, "S²": 0.0, "highest_filled_level_eV": -4.72, "dipole_D": 4.66, "starts_tried": 7}, {"distance_Å": 1.4, "screening": 0.000156, "electrons": "20 σ, 16 π, 4 δ", "spin": 0, "S²": 0.0, "highest_filled_level_eV": -4.94, "dipole_D": 4.35, "starts_tried": 7}, {"distance_Å": 1.5, "screening": -0.00124, "electrons": "20 σ, 16 π, 4 δ", "spin": 0, "S²": 0.0, "highest_filled_level_eV": -5.2, "dipole_D": 3.93, "starts_tried": 7}, {"distance_Å": 1.6, "screening": -0.00219, "electrons": "20 σ, 16 π, 4 δ", "spin": 0, "S²": 0.0, "highest_filled_level_eV": -5.5, "dipole_D": 3.41, "starts_tried": 7}]}, "convergence_with_the_basis": [{"distance_Å": 0.2, "r²SCAN_eV": {"double_zeta": 3459.2, "triple_zeta": 3448.3, "quadruple_zeta": 3447.2}, "triple_over_quadruple_in_%": 0.0}, {"distance_Å": 0.6, "r²SCAN_eV": {"double_zeta": 232.9, "triple_zeta": 231.6, "quadruple_zeta": 231.4}, "triple_over_quadruple_in_%": 0.1}, {"distance_Å": 1.0, "r²SCAN_eV": {"double_zeta": 35.64, "triple_zeta": 35.24, "quadruple_zeta": 35.18}, "triple_over_quadruple_in_%": 0.2}, {"distance_Å": 1.3, "r²SCAN_eV": {"double_zeta": 4.36, "triple_zeta": 4.164, "quadruple_zeta": 4.145}, "triple_over_quadruple_in_%": 0.5}], "against_VASP": {"about": "How close VASP's PAW files can come. These are other runs than those above: r²SCAN without spin and with Fermi smearing of 0.3 eV, for the pair and its atoms, so that both codes treat spin and occupations alike. The values are free energies. VASP had its PBE-made files, a cubic box of 11 Å and the stated cutoff. Its error is against PySCF with all electrons, and includes those of its frozen cores, its overlapping spheres, its cutoff and its box, and that of PySCF's basis. The box's reached 3.5% in tests with Cs, at 3 eV. VASP's error is given as a percentage only where the all-electron repulsion is over 3 eV. A null is a run that didn't converge or finish, as VASP's may not where its spheres overlap far.", "values": [{"distance_Å": 0.6, "all_electrons_eV": 231.8, "VASP_eV": {"B and Br at 400 eV": 187.8, "B_h_GW and Br_GW at 900 eV": 182.2}, "error_in_%": {"B and Br at 400 eV": -19.0, "B_h_GW and Br_GW at 900 eV": -21.4}}, {"distance_Å": 0.7, "all_electrons_eV": 143.5, "VASP_eV": {"B and Br at 400 eV": 129.8, "B_h_GW and Br_GW at 900 eV": 124.8}, "error_in_%": {"B and Br at 400 eV": -9.5, "B_h_GW and Br_GW at 900 eV": -13.0}}, {"distance_Å": 0.8, "all_electrons_eV": 91.76, "VASP_eV": {"B and Br at 400 eV": 88.01, "B_h_GW and Br_GW at 900 eV": 85.2}, "error_in_%": {"B and Br at 400 eV": -4.1, "B_h_GW and Br_GW at 900 eV": -7.1}}, {"distance_Å": 0.9, "all_electrons_eV": 58.13, "VASP_eV": {"B and Br at 400 eV": 57.58, "B_h_GW and Br_GW at 900 eV": 56.36}, "error_in_%": {"B and Br at 400 eV": -0.9, "B_h_GW and Br_GW at 900 eV": -3.0}}, {"distance_Å": 1.0, "all_electrons_eV": 35.5, "VASP_eV": {"B and Br at 400 eV": 35.87, "B_h_GW and Br_GW at 900 eV": 35.29}, "error_in_%": {"B and Br at 400 eV": 1.0, "B_h_GW and Br_GW at 900 eV": -0.6}}, {"distance_Å": 1.1, "all_electrons_eV": 20.45, "VASP_eV": {"B and Br at 400 eV": 20.85, "B_h_GW and Br_GW at 900 eV": 20.49}, "error_in_%": {"B and Br at 400 eV": 2.0, "B_h_GW and Br_GW at 900 eV": 0.2}}, {"distance_Å": 1.2, "all_electrons_eV": 10.66, "VASP_eV": {"B and Br at 400 eV": 10.86, "B_h_GW and Br_GW at 900 eV": 10.67}, "error_in_%": {"B and Br at 400 eV": 1.9, "B_h_GW and Br_GW at 900 eV": 0.1}}, {"distance_Å": 1.3, "all_electrons_eV": 4.432, "VASP_eV": {"B and Br at 400 eV": 4.482, "B_h_GW and Br_GW at 900 eV": 4.416}, "error_in_%": {"B and Br at 400 eV": 1.1, "B_h_GW and Br_GW at 900 eV": -0.4}}, {"distance_Å": 1.4, "all_electrons_eV": 0.548, "VASP_eV": {"B and Br at 400 eV": 0.543, "B_h_GW and Br_GW at 900 eV": 0.527}}, {"distance_Å": 1.5, "all_electrons_eV": -1.809, "VASP_eV": {"B and Br at 400 eV": -1.822, "B_h_GW and Br_GW at 900 eV": -1.829}}, {"distance_Å": 1.6, "all_electrons_eV": -3.181, "VASP_eV": {"B and Br at 400 eV": -3.191, "B_h_GW and Br_GW at 900 eV": -3.2}}, {"distance_Å": 1.8, "all_electrons_eV": -4.259, "VASP_eV": {"B and Br at 400 eV": -4.27, "B_h_GW and Br_GW at 900 eV": -4.276}}]}, "run_times": ["a free atom's levels in PySCF, in r²SCAN and then Hartree–Fock, to choose its frozen core, 2 runs (1 atoms): 2 to 5 s each on 16 vCPUs (AMD EPYC).", "all-electron runs of a free atom in PySCF: a search of its configurations in r²SCAN, and then LDA, PBE0, ωB97M-V, Hartree–Fock, MP2 and CCSD(T), 2 runs (1 atoms): 6 to 24 s each on 16 vCPUs (AMD EPYC).", "all-electron runs of the pair at each distance in PySCF: a search of its configurations in r²SCAN, and then LDA, PBE0, ωB97M-V, Hartree–Fock, MP2 and CCSD(T) (2 atoms): 1,206 s on 16 vCPUs (Intel Xeon).", "a search of the pair's configurations, in all-electron Hartree–Fock in PySCF (2 atoms): 101 s on 16 vCPUs (AMD EPYC).", "all-electron r²SCAN single points without spin in PySCF, of the pair and its atoms (2 atoms): 29 s on 16 vCPUs (AMD EPYC)."]}